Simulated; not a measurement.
{"formula": "HgZn2Se3", "space_group": "Cc", "property": "large polarons", "method": {"name": "r²SCAN+rVV10, by Fröhlich's model and Feynman's solution of it, from the band masses, the Born charges and the vibrations at Γ, with the response to a field in r²SCAN", "program": "dft", "known_error": "In our tests on six simple semiconductors and halides, the electrons' coupling lay within 20% of the value that follows from measurements in five (listed by Devreese, arXiv:cond-mat/0004497) and was half of it in CuCl (whose measured phonon we took from memory), and holes, edges of d or f bands and compounds of Pb, Bi or Po weren't tested."}, "notes": ["Spin–orbit coupling is left out. Where an edge is made of the levels of Hg or Se, other than s levels, it can change that carrier's mass severalfold, and the other values change with the mass.", "Masses are in electron masses, at the polar phonons' energy from each band edge, and α is the Fröhlich coupling. The model leaves out short-range forces, which can trap a carrier whatever its α.", "The remaining notes are on the crystal's structure and ground state.", "Without spin–orbit coupling, a narrow gap in r²SCAN+rVV10 of a compound of Sb, Te, Hg or Tl can be too wide as well as too narrow.", "With spin–orbit coupling a gap in r²SCAN+rVV10 is usually too narrow, so it needn't be nearer the real one than the gap without."], "caution": "Some of these results are doubtful; see the notes after them.", "structure": {"cell": {"a": 7.094, "b": 12.335, "c": 7.073, "beta": 109.09}, "sites": [["Hg", "4a", 0, 0.0873, 0], ["Zn", "4a", 0.0025, 0.417, 0.0037], ["Zn", "4a", 0.0034, 0.2545, 0.5056], ["Se", "4a", 0.1055, 0.4184, 0.3698], ["Se", "4a", 0.1379, 0.2629, 0.8726], ["Se", "4a", 0.1405, 0.0947, 0.3961]], "relaxed_in": "r²SCAN+rVV10", "starting_structure": "a calculated one from the Alexandria database"}, "values": {"electron_frohlich_coupling": 0.383, "electron_polaron_binding_meV": 7.8, "electron_polaron_mass_m_e": 0.085, "hole_frohlich_coupling": 1.0, "hole_polaron_binding_meV": 21, "hole_polaron_mass_m_e": 0.73, "mean_longitudinal_polar_phonon_meV": 20}, "ground_state": {"method": "r²SCAN+rVV10", "program": "dft", "energy_above_hull_meV_per_atom": 15, "magnetic_order": "none"}, "notes_on_the_results": {"notes": ["ε∞ is 7.80 and ε₀ is 12.9, and 1/ε∞ − 1/ε₀, as a mean over directions, is 0.0506. The longitudinal polar modes that screen most lie between 6 and 30 meV. One mean stands for them only roughly.", "Electrons, at Γ: the conductivity mass is 0.080, and α uses ⟨√m⟩² = 0.078. Summed over the polar modes, α is 0.38, and with a mean phonon of 20 meV the length √(ħ/2mω) is 49.0 Å. The polaron is bound by 7.8 meV, and its mass is 0.085.", "Holes, at Γ: the conductivity mass is 0.59, and α uses ⟨√m⟩² = 0.54, over 3 bands. Summed over the polar modes, α is 1.00, and with a mean phonon of 20 meV the length √(ħ/2mω) is 18.7 Å. The polaron is bound by 20.7 meV, and its mass is 0.73. With the band's anisotropy, the coupling adds to the polaron's mass, to first order, as α = 1.15 would in a round band. By direction and band, the masses run from about 0.072 to 3.0 or more, so one mass stands for them only roughly.", "Each band within 0.12 eV of an edge is calculated out to 0.4 Å⁻¹ from it, and interpolated smoothly between the calculated directions. The conductivity mass is from the carriers' mean squared speed in those bands, by Boltzmann's weights. Their kT is set to two fifths of the phonons' energy, so that a parabolic band's current would be carried at that energy.", "For the coupling and the range of masses, a band is taken as a parabola in each direction, which understates α and the polaron's mass where it flattens further out. Where it doesn't reach the phonons' energy, the parabola is fitted where it comes nearest to that, and is rough. In the coupling, a split-off band counts by its Boltzmann factor at 300 K, or is left out if it's over 0.04 eV away and flat in some direction. A polaron's mass is the conductivity mass times the factor that Feynman's whole solution gives for the ellipsoid that best fits its band.", "With so narrow a calculated gap, ε∞ and a light band's mass can be far off, and the polarons' values with them."]}, "run_times": {"this_property": ["r²SCAN+rVV10 finite-difference Γ-point phonons with their ground state (12 atoms, 100 k-points): 5.0 min on 16 vCPUs (AMD EPYC).", "r²SCAN DFPT permittivity and Born charges with their ground state (12 atoms, 100 k-points, further k-points of its own for the field's response): 8 s on one H100 GPU.", "r²SCAN+rVV10 single point with band energies (12 atoms, 100 k-points, bands at 105 k-points): 22 s on 16 vCPUs (AMD EPYC).", "r²SCAN+rVV10 single point with band energies (12 atoms, 100 k-points, bands at 169 k-points): 71 s on 4 vCPUs (Intel Xeon).", "Together these used 90 vCPU-minutes and 8 s of an H100."]}}